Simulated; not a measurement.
{"title": "Later ligand exchange, on hydroxylated α-Al₂O₃(0001), with 15.3 bridging OH per nm²: first Ta(NtBu)(NEt₂)₃ binds at O–H and loses NEt₂ as HNEt₂; and in this step the grafted group loses NEt₂ as HNEt₂ to another O–H", "sort": "later ligand exchange", "process": "Steps of this sort occur in a precursor's half-cycle of atomic layer deposition. These molecules and this surface are one of many combinations that were calculated for comparison, and need not be a working process.", "equation": "O–H* + O–Ta(NtBu)(NEt₂)₂* → (O)₂Ta(NtBu)(NEt₂)* + HNEt₂", "notation": "A star marks what is bound to the surface. The atoms before a grafted atom count the surface's hydrogens that its ligands have taken, and it may be bonded to more. NtBu is tert-butylimido and NEt₂ is diethylamido.", "surface": "hydroxylated α-Al₂O₃(0001), with 15.3 bridging OH per nm², carrying the product of O–H* + Ta(NtBu)(NEt₂)₃ → O–Ta(NtBu)(NEt₂)₂* + HNEt₂. Its Ta atom is bonded to one O and two OH of the face's own", "molecules": ["Ta(NtBu)(NEt₂)₃, (tert-butylimido)tris(diethylamido)tantalum (TBTDET)", "HNEt₂, diethylamine"], "series": [{"series": "on several surfaces: first Ta(NtBu)(NEt₂)₃ binds at X–H and loses NEt₂ as HNEt₂; and in this step the grafted group loses NEt₂ as HNEt₂ to another X–H", "what_changes": "the surface", "here": "hydroxylated α-Al₂O₃(0001), with 15.3 bridging OH per nm²"}, {"series": "on hydroxylated α-Al₂O₃(0001), with 15.3 bridging OH per nm²: Ta(NtBu)(NEt₂)₃ loses one NEt₂ after another, the first as it arrives from the gas", "what_changes": "the number of ligands already lost", "here": 1}], "method": {"slab": "The slab was cut from the bulk crystal, with 4 Al–O₃–Al layers, of which the lowest is held. Each outer Al was replaced by three H. Its back is bare and relaxed. The cell has r²SCAN+rVV10's own lattice constants. For this record DFT relaxed all but the 35 held atoms of the slab's 198 (Al₄₉TaC₁₂H₄₉N₃O₈₄), in a periodic cell of 12.58 by 12.58 Å at 120° (1.37 nm²) that is 25 Å high. Any DFT that went into making the slab beforehand, as for its lattice constants, was done in our DFT code, another plane-wave PAW code.", "dft": "Plane-wave PAW DFT in VASP 6.6.1, with a cutoff of 500 eV, the Γ point alone, Gaussian smearing of 0.01 eV and a dipole correction. Each gas is one molecule in a box, at the same cutoff. The PAW datasets are VASP's Al, C_GW_new, H_GW, N_GW_new, O_GW_new and Ta_sv_GW, whose projectors are applied in real space on slabs. Structures were converged on r²SCAN+rVV10's own forces, to 0.03 eV/Å unless a doubt says otherwise, by our optimiser, in which a learned potential only chooses the next point. Each energy is then a single point from a fresh start, with its total moment held at a whole number. Where a closed shell on a slab had orbitals that polarise easily, or a narrow gap, a start with opposed moments was tried too, and a triplet if that won, if the gap was narrow or, in r²SCAN+rVV10, if one atom had filled and empty levels close together. A molecule with a small gap was tried at other total moments. Other methods began from r²SCAN+rVV10's moments, and on a slab kept an open shell's total. The lowest state is given, and that search can miss a lower one. The values in HSE06-D3(BJ), rev-vdW-DF2 and RPBE are such single points on r²SCAN+rVV10's structures, and not those methods' own minima or saddles. RPBE has no dispersion term, so can put a state that dispersion binds, as it does a large adsorbed molecule, far too high. Short launches in RPBE start each run, seed its spins, and print the charges of r²SCAN+rVV10's orbitals, which they then hold still. Their energies and forces, of which VASP can warn, aren't used.", "search": "Paths were searched with the potential PET-MAD (PET-MAD-S 1.6, learned from r²SCAN without spin), with D3(BJ) added. From 18 choices of reacting atoms it relaxed 256 poses with the bonds half made, tried to climb from 33 of them to saddles, and drove the bonds from 20 other starts, and found 39 paths, repeats included. The choices were of these sorts: at an OH bonded to two Al and one Ta, with that group's own hydrogen; at an OH bonded to two Al, with that group's own hydrogen; at an OH bonded to two Al and one Ta, with the proton of a neighbour, an OH bonded to two Al; at an OH bonded to two Al, with the proton of a neighbour, an OH bonded to two Al; at an OH bonded to two Al and one Ta, with the proton of a neighbour, an OH bonded to two Al and one Ta. A second learned potential made 192 further searches for saddles. The path that is given began as the second potential's proposal. 9 of the lowest paths were then tried in DFT. The record gives one that runs downhill from the gas if there is one, and otherwise the lowest, preferring those without side reactions. Each saddle has a negative curvature in DFT, and was followed down on both sides. A lower path, or another reaction altogether, may exist.", "zero_point_terms": "They are harmonic, from the vibrations of 19 atoms at and around the reacting bonds, with all the others held. Each is for r²SCAN+rVV10's own states, and needn't suit a method whose value is between others. None is given for a value whose free molecule isn't wholly among those atoms. DFT's are from central differences of 0.03 Å, which soften the turning of an X–H, so that a free H₂'s or HF's reads up to about 200i cm⁻¹. "}, "known_errors": ["This sort of step missed our check against measurements. Against 4 measured apparent activation energies, of silanes with silica's OH and of water with Al–CH₃, with zero-point terms added, r²SCAN+rVV10 was off by 0.27 eV on average (31% of their mean size), and too low in 2. On the same structures the error was 0.26 eV (30%) in HSE06-D3(BJ), 0.28 eV (33%) in rev-vdW-DF2, 0.48 eV (56%) in RPBE. Of 5 differences over 0.3 eV between those cases, r²SCAN+rVV10 had the right sign in 3, and was off by 0.45 eV (55%) on average. One reference was measured in supercritical CO₂, and one is our slope through two measured rates. No barrier of a metal precursor, or on a nitride, was checked. As a rough test of energies, one molecule's ligand exchanges in r²SCAN+rVV10 released this share of a whole cycle's measured heat, which includes the film's condensation: 72% for Al₂O₃. These checks, and any counts of repeated searches, are from calculations in our DFT code, another code. On our DFT code's structures for 81 cases, VASP's barriers and energies differed from that code's by a mean 0.016 eV in r²SCAN+rVV10 (1.4% of their mean size), by 0.009 eV or less in HSE06-D3(BJ) and RPBE (under 1%), and by 0.031 eV in rev-vdW-DF2 (3%). In the 38 quickest of 64 cases that were repeated whole, r²SCAN+rVV10's values differed by a median 0.013 eV (1%). But three of those searches ended with another path or site, and had values up to fourfold, or 1.5 eV, apart.", "In 97 random steps of this kind, searched with one potential, a second search with twice the tries found a path more than 0.1 eV lower, or one with no barrier, in 16, where barriers averaged 0.9 eV. Three slower ones hadn't ended, and neither search can find a mechanism that wasn't among its routes.", "In our DFT code, a finer k-mesh moved barriers and reaction energies by under 0.01 eV on average (under 1%), and by 0.17 eV at most.", "Energies are electronic ones, extrapolated to no smearing, with no zero-point, thermal or entropy terms and no spin–orbit coupling. They hold for this slab and coverage, and the slab's size wasn't varied for this case."], "doubts": ["Some of these results are doubtful; see the notes after them."], "reacting_bonds": {"site_and_mechanism": "at an OH bonded to two Al and one Ta, with the proton of a neighbour, an OH bonded to two Al", "bonds_to_form": ["H135–N171"], "bonds_to_break": ["O114–H135"], "bonds_free_to_break_or_stay": ["Ta154–N171"]}, "outcome": "One saddle was found on the path. The path's largest rise is from the path's start to the products apart.", "values": [{"quantity": "barrier", "definition": "The energy of the saddle less that of the path's start.", "eV": {"r²SCAN+rVV10": 0.11, "HSE06-D3(BJ)": 0.14, "rev-vdW-DF2": 0.07, "RPBE": 0.13}, "agreement": "The slab's 3 methods with dispersion span 0.07 eV, or 64% of r²SCAN+rVV10's value.", "zero_point_term_to_add_eV": {"r²SCAN+rVV10": -0.09}}, {"quantity": "reverse barrier", "definition": "The energy of the saddle less that of the path's end.", "eV": {"r²SCAN+rVV10": 0.03, "HSE06-D3(BJ)": 0.03, "rev-vdW-DF2": 0.03, "RPBE": 0.05}, "agreement": "The slab's 3 methods with dispersion span 0.00 eV.", "zero_point_term_to_add_eV": {"r²SCAN+rVV10": -0.1}}, {"quantity": "largest rise", "definition": "Each method's own largest rise from one state to a later one, between the reactants and the products, among the states that it calculated. In r²SCAN+rVV10 it's from the path's start to the products apart.", "eV": {"r²SCAN+rVV10": 1.96, "HSE06-D3(BJ)": 1.88, "rev-vdW-DF2": 1.79, "RPBE": 0.13}, "agreement": "The slab's 3 methods with dispersion span 0.17 eV, or 9% of r²SCAN+rVV10's value."}, {"quantity": "reaction energy", "definition": "The energy of the products apart less that of the surface before the step. It's negative where the step releases energy. The surface after was relaxed from this path's end, and may not be in its lowest form.", "eV": {"r²SCAN+rVV10": 1.91, "HSE06-D3(BJ)": 1.79, "rev-vdW-DF2": 1.72, "RPBE": 0.07}, "agreement": "The slab's 3 methods with dispersion agree on the sign, and span 0.19 eV, or 10% of r²SCAN+rVV10's value. RPBE, without dispersion, has the same sign as r²SCAN+rVV10."}, {"quantity": "reaction energy to the lowest product found", "definition": "The same equation's energy, to the lowest product of a separate search over sites and conformers, which a learned potential proposed and DFT relaxed. No path to that product was calculated. This case's series take this value. Its route or site, before it relaxed: at an OH bonded to two Al, with that group's own hydrogen. In it O132 is bonded to Al106, Ta154 and Al104; Ta154 is bonded to N159, O132, O121, N186 and O113.", "eV": {"r²SCAN+rVV10": 0.2, "HSE06-D3(BJ)": 0.15, "rev-vdW-DF2": 0.15, "RPBE": -1.22}, "agreement": "The slab's 3 methods with dispersion agree on the sign, and span 0.05 eV, or 25% of r²SCAN+rVV10's value. RPBE, without dispersion, has the opposite sign to r²SCAN+rVV10."}, {"quantity": "reaction energy before anything leaves", "definition": "The energy of the path's end less that of the surface before the step.", "eV": {"r²SCAN+rVV10": 0.03, "HSE06-D3(BJ)": 0.02, "rev-vdW-DF2": -0.04, "RPBE": 0.04}, "agreement": "The slab's 3 methods with dispersion lie on both sides of zero, and span 0.07 eV.", "zero_point_term_to_add_eV": {"r²SCAN+rVV10": 0.01}}, {"quantity": "desorption energy of what leaves", "definition": "The energy of the products apart less that of the path's end. It includes the surface's relaxation afterwards, and no barrier to it was searched for.", "eV": {"r²SCAN+rVV10": 1.88, "HSE06-D3(BJ)": 1.77, "rev-vdW-DF2": 1.76, "RPBE": 0.03}, "agreement": "The slab's 3 methods with dispersion agree on the sign, and span 0.12 eV, or 6% of r²SCAN+rVV10's value."}], "notes": ["No rate is given, since the barrier or the vibrations that were calculated don't support one.", "HSE06-D3(BJ)'s exact exchange is on VASP's coarser grid (PRECFOCK = Fast). "], "states": {"about": "All of these are r²SCAN+rVV10's, unless a key names another method. An atom's number is its place in the cell, and a bonded neighbour is any atom within about 1.3 times the sum of the covalent radii, which at a saddle can be a mere contact. Energies count from the surface before the step, with any arriving gas far away. An imaginary wavenumber is from DFT's curvature along a direction that the optimiser's model gave, so its size is roughly a lower limit. Stiff vibrations are the harmonic ones above 1300 cm⁻¹, of the atoms around the reacting bonds alone. A slab's gap and edges are those of the whole thin slab at its k-points, surface states and underside included, so they aren't the material's own. Where a molecule has no bound empty level, its LUMO is a state of its box. The dipole is the whole cell's, and is positive where its positive end is on top. Bader's charges are from VASP's smooth valence density, in basins that critic2 found, and in tests lay up to 0.23 e from those of our DFT code (about 6% of Si's, and 10% of H's). ", "in_order": [{"state": "the surface before the step", "is": "a minimum", "energy_eV": 0.0, "lengths_Å": {"H135–N171": 1.74, "O114–H135": 1.0, "Ta154–N171": 2.06}, "bonded_neighbours_Å": {"O114": "H135 1.00, Al110 1.79, Al100 1.88", "H135": "O114 1.00", "Ta154": "N159 1.80, N171 2.06, N186 2.08, O121 2.02, O128 2.39, O113 2.42", "N171": "C172 1.46, C170 1.46, Ta154 2.06"}, "bader_charges_e": {"O114": -1.53, "H135": 0.66, "Ta154": 2.59, "N171": -1.26}, "gap_eV": {"r²SCAN+rVV10": 3.72, "HSE06-D3(BJ)": 4.3}, "band_edges_from_the_vacuum_eV": {"r²SCAN+rVV10": {"highest_filled": -4.64, "lowest_empty": -0.91}, "HSE06-D3(BJ)": {"highest_filled": -5.22, "lowest_empty": -0.91}}, "dipole_e_Å": 0.47}, {"state": "the path's start", "is": "a minimum", "energy_eV": -0.05, "lengths_Å": {"H135–N171": 1.69, "O114–H135": 1.01, "Ta154–N171": 2.07}, "bonded_neighbours_Å": {"O114": "H135 1.01, Al110 1.82, Al100 1.96", "H135": "O114 1.01", "Ta154": "N159 1.80, N186 2.05, N171 2.07, O121 2.04, O128 2.36, O113 2.44", "N171": "C170 1.46, C172 1.47, Ta154 2.07"}, "bader_charges_e": {"O114": -1.52, "H135": 0.64, "Ta154": 2.59, "N171": -1.26}, "gap_eV": {"r²SCAN+rVV10": 3.82, "HSE06-D3(BJ)": 4.44}, "dipole_e_Å": 0.32}, {"state": "the saddle", "is": "a saddle", "energy_eV": 0.06, "lengths_Å": {"H135–N171": 1.26, "O114–H135": 1.25, "Ta154–N171": 2.16}, "angles_deg": {"O114–H135–N171": 175, "Ta154–N171–H135": 96}, "imaginary_wavenumber_per_cm": 577, "bonded_neighbours_Å": {"O114": "H135 1.25, Al110 1.79, Al100 1.90", "H135": "O114 1.25, N171 1.26", "Ta154": "N159 1.79, N186 2.05, N171 2.16, O121 2.03, O113 2.29, O128 2.33", "N171": "H135 1.26, C170 1.47, C172 1.48, Ta154 2.16"}, "bader_charges_e": {"O114": -1.52, "H135": 0.56, "Ta154": 2.6, "N171": -1.25}, "gap_eV": {"r²SCAN+rVV10": 3.95, "HSE06-D3(BJ)": 4.6}, "dipole_e_Å": 0.46}, {"state": "the path's end", "is": "a minimum", "energy_eV": 0.03, "lengths_Å": {"H135–N171": 1.11, "O114–H135": 1.47, "Ta154–N171": 2.21}, "bonded_neighbours_Å": {"O114": "Al110 1.78, Al100 1.87", "H135": "N171 1.11", "Ta154": "N159 1.79, N186 2.05, N171 2.21, O121 2.02, O113 2.24, O128 2.32", "N171": "H135 1.11, C170 1.48, C172 1.49, Ta154 2.21"}, "bader_charges_e": {"O114": -1.55, "H135": 0.56, "Ta154": 2.6, "N171": -1.26}, "gap_eV": {"r²SCAN+rVV10": 3.95, "HSE06-D3(BJ)": 4.62}, "dipole_e_Å": 0.61}, {"state": "the surface after the step", "is": "a minimum", "stiff_vibrations_per_cm": [3510, 3568], "bonded_neighbours_Å": {"O114": "Al110 1.76, Al100 1.83", "Ta154": "N159 1.79, N186 2.00, O121 1.92, O113 2.04, O128 2.29"}, "bader_charges_e": {"O114": -1.58, "Ta154": 2.6}, "gap_eV": {"r²SCAN+rVV10": 3.66, "HSE06-D3(BJ)": 4.52}, "band_edges_from_the_vacuum_eV": {"r²SCAN+rVV10": {"highest_filled": -4.98, "lowest_empty": -1.32}, "HSE06-D3(BJ)": {"highest_filled": -5.56, "lowest_empty": -1.04}}, "dipole_e_Å": 0.27, "other_bonds_since_the_reactants": "Al99–O113 parted"}, {"state": "the leaving gas", "is": "a molecule of C₄H₁₁N", "lengths_Å": {"H135–N171": 1.02}, "bonded_neighbours_Å": {"H135": "N171 1.02", "N171": "H135 1.02, C170 1.45, C172 1.46"}, "bader_charges_e": {"H135": 0.4, "N171": -1.16}, "homo_lumo_gap_eV": {"r²SCAN+rVV10": 5.12, "HSE06-D3(BJ)": 5.58}}]}, "structures": {"about": "Positions in Å of the reacting groups and the atoms that hold them, with the vacuum along +z. The slab is periodic in its plane, so two bonded atoms may be printed a cell apart. The minima and saddles are r²SCAN+rVV10's.", "the path's start": "Al100 1.76 5.21 11.39; Al110 2.67 7.82 11.73; O113 2.52 2.11 12.79; O114 1.46 6.75 12.56; O121 0.70 4.24 12.64; O128 3.17 4.66 12.66; H135 1.54 6.42 13.52; Ta154 1.75 3.82 14.34; N159 0.61 2.81 15.29; C169 2.25 8.02 15.77; C170 2.43 6.50 15.81; N171 1.43 5.74 15.06; C172 0.05 6.08 15.44; C173 -0.25 5.95 16.92; H174 1.34 8.34 16.29; H175 2.19 8.40 14.75; H176 3.10 8.50 16.27; H177 2.47 6.17 16.86; H178 3.42 6.26 15.39; H179 -0.18 7.12 15.11; H180 -0.62 5.44 14.86; H181 0.29 6.68 17.53; H182 -1.32 6.09 17.11; H183 0.03 4.95 17.27; N186 3.45 3.35 15.36", "the saddle": "Al100 1.76 5.24 11.42; Al110 2.64 7.80 11.75; O113 2.53 2.16 12.86; O114 1.46 6.73 12.57; O121 0.69 4.22 12.65; O128 3.18 4.67 12.66; H135 1.46 6.31 13.75; Ta154 1.79 3.78 14.30; N159 0.68 2.80 15.32; C169 2.18 8.06 15.75; C170 2.41 6.55 15.69; N171 1.40 5.82 14.91; C172 0.02 6.09 15.38; C173 -0.19 5.86 16.86; H174 1.29 8.32 16.33; H175 2.08 8.49 14.75; H176 3.04 8.54 16.24; H177 2.48 6.14 16.70; H178 3.38 6.36 15.22; H179 -0.25 7.12 15.11; H180 -0.65 5.45 14.79; H181 0.34 6.58 17.48; H182 -1.26 5.94 17.10; H183 0.15 4.86 17.13; N186 3.49 3.46 15.39", "the path's end": "Al100 1.75 5.26 11.44; Al110 2.62 7.79 11.76; O113 2.53 2.16 12.88; O114 1.44 6.74 12.55; O121 0.69 4.21 12.67; O128 3.17 4.67 12.67; H135 1.38 6.25 13.93; Ta154 1.80 3.74 14.29; N159 0.71 2.75 15.32; C169 2.08 8.06 15.78; C170 2.35 6.56 15.72; N171 1.34 5.81 14.95; C172 -0.04 6.02 15.46; C173 -0.17 5.74 16.94; H174 1.19 8.30 16.37; H175 1.95 8.48 14.78; H176 2.93 8.56 16.26; H177 2.43 6.13 16.72; H178 3.31 6.40 15.23; H179 -0.35 7.04 15.22; H180 -0.69 5.36 14.88; H181 0.30 6.51 17.55; H182 -1.23 5.71 17.22; H183 0.28 4.78 17.18; N186 3.50 3.49 15.40"}, "notes_on_the_results": {"doubts": ["This path's product lies 1.7 eV above the lowest that was found in r²SCAN+rVV10, so the rise to it is this path's alone, and the step's may be far lower."]}, "run_times": ["search for the lowest product with the learned potential PET-MAD and D3(BJ), 2 runs (198 to 214 atoms): 906 to 1,731 s each on 16 vCPUs (AMD EPYC, Intel Xeon).", "first guesses at the step's saddles with the learned potential PET-MAD and D3(BJ), 2 runs (198 to 214 atoms): 1,669 to 1,987 s each on 16 vCPUs (AMD EPYC).", "relaxations with a learned potential, and not DFT, 2 runs (182 to 198 atoms): 22 to 88 s each on one shared H100.", "checks of the proposed structures with the learned potential PET-MAD and D3(BJ), 3 runs (198 to 214 atoms): 170 to 408 s each on 8 vCPUs (AMD EPYC).", "r²SCAN+rVV10 relaxation in VASP, with the learned potential PET-MAD choosing the steps, 12 runs (154 to 198 atoms): 378 to 1,826 s each on 32 vCPUs (AMD EPYC, Intel Xeon).", "r²SCAN+rVV10 single point in VASP, after a rough start in RPBE, 15 runs (154 to 198 atoms): 377 to 2,344 s each on 32 vCPUs (AMD EPYC, Intel Xeon).", "r²SCAN+rVV10 relaxation of a molecule in VASP, with the learned potential PET-MAD choosing the steps, 4 runs (16 to 60 atoms): 155 to 10,373 s each on 8 vCPUs (AMD EPYC).", "r²SCAN+rVV10 single point of a molecule in VASP, after a rough start in RPBE, 3 runs (16 to 60 atoms): 176 to 780 s each on 8 vCPUs (AMD EPYC).", "relaxations with the learned potential PET-MAD and D3(BJ), 2 runs (182 to 198 atoms): 370 to 558 s each on 16 vCPUs (AMD EPYC, Intel Xeon).", "search for the step's paths with the learned potential PET-MAD and D3(BJ) (198 atoms): 6,121 s on 16 vCPUs (AMD EPYC).", "searches for saddles and their ends with a learned potential, and not DFT, 3 runs (198 atoms): 27 to 196 s each on one shared H100.", "turning groups about their bonds, with no energies: 5 s on 4 vCPUs (AMD EPYC).", "r²SCAN+rVV10 search for saddles and their ends in VASP, with the learned potential PET-MAD choosing the steps (198 atoms): 18,694 s on 32 vCPUs (AMD EPYC).", "rev-vdW-DF2 single point in VASP, after a rough start in RPBE, 6 runs (182 to 198 atoms): 936 to 1,545 s each on 16 vCPUs (AMD EPYC).", "RPBE single point in VASP, after a rough start in RPBE, 6 runs (182 to 198 atoms): 553 to 981 s each on 16 vCPUs (AMD EPYC).", "HSE06-D3(BJ) single point in VASP, after a rough start in RPBE, 6 runs (182 to 198 atoms): 2,720 to 6,269 s each on 32 vCPUs (AMD EPYC, Intel Xeon).", "rev-vdW-DF2 single point of a molecule in VASP, after a rough start in RPBE (16 atoms): 96 s on 8 vCPUs (AMD EPYC).", "RPBE single point of a molecule in VASP, after a rough start in RPBE (16 atoms): 42 s on 8 vCPUs (AMD EPYC).", "HSE06-D3(BJ) single point of a molecule in VASP, after a rough start in RPBE (16 atoms): 65 s on 8 vCPUs (AMD EPYC).", "r²SCAN+rVV10 force constants by finite differences in VASP, 5 runs (182 to 198 atoms): 6,360 to 26,614 s each on 32 vCPUs (AMD EPYC, Intel Xeon).", "r²SCAN+rVV10 force constants by finite differences in VASP (16 atoms): 2,948 s on 8 vCPUs (AMD EPYC)."]}